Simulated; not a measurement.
{"subject": "Diffusion of V along the Σ11 (113)[1-10] symmetric tilt boundary of Ir (fcc)", "series": ["Solutes and the host's own atoms diffusing along the Σ11 (113)[1-10] symmetric tilt boundary of Ir (fcc), in which the moving element changes", "Diffusion of V along grain boundaries of Ir (fcc), in which the boundary changes", "Diffusion of V along the Σ11 (113)[1-10] symmetric tilt boundary of metals, in which the host changes"], "method": "Plane-wave PAW r²SCAN, at a cutoff of 570 eV, with no spin–orbit coupling, zero-point energy, tunnelling or entropy. The periodic cell has 154 sites and one defect, 9.0 Å from its images. Its size is fixed, as are the atoms at its second boundary, 12.9 Å away. The perfect crystal's cell has 108 sites, and meshes that are about as dense. A learned potential proposed the defect's forms and the hops between them, some of several atoms at once, within about 4.5 Å of the boundary. An optimiser of ours then relaxed on r²SCAN's forces the forms that might be lowest, and the forms and saddles of the lowest routes, aiming at 0.03 eV/Å, on 4 k-points and with a Gaussian smearing of 0.25 eV. It passed by those of the host's hops that the potential, corrected by the case's DFT results, put about 0.3 eV or more under their route's top. Hops in which atoms pass from site to site in a ring round the cell were left out. Each relaxed hop was traced from end to end, in steps that move no atom by more than about 1 Å, so a short one may have no points but its ends and its top. No frequencies were calculated. Each energy is a single point on 28 k-points, with a search for lower electronic states, extrapolated from a smearing of 0.15 eV. There the program solves a few k-points and interpolates to the rest, and the search's trials take a coarser mesh. The other methods are such single points on r²SCAN's deciding structures, on 28 k-points, scaled to their own volume of Ir: PBEsol (360 eV, lengths × 0.9959) and RPBE (360 eV, lengths × 1.011). Lengths, charges and moments are r²SCAN's. A route is a chain of hops that carries V on without end, at least partly along the named direction, and its migration barrier is its highest point over that defect's lowest form. A guest and its vacancy or extra atom travel together, within about half the cell's width, so routes on which they part are left out. Each activation energy counts from the lowest state in its own cell, so where the boundary binds the mover it can have a higher one than the crystal and still carry more. An activation energy adds the cost of forming that defect from the lowest state of V in the same cell, with the host's atoms taken from or given to the perfect crystal.", "known_errors": "In random cases without a gap, a second search, twice as hard and on another potential, changed the easiest direction's value by 0.03 eV on average (2% of the mean value), and by over 0.1 eV in 4 of 32, and the other direction's by 0.02 eV on average (1% of the mean value), and by over 0.1 eV in 3 of 32. In tests, mostly of metals' grain boundaries, a new search in a cell of about twice the area changed the easiest direction's value by 0.15 eV on average (8% of the mean value), and by over 0.1 eV in 7 of 12, and the other direction's by 0.13 eV on average (6% of the mean value), and by over 0.1 eV in 3 of 11. One ordered boundary or interface at 0 K isn't a real one, which is more disordered and has many routes.", "lab_check": "This sort missed its lab check, of activation energies in metals. Differences between guests in one metal were off by 0.41 eV, or 148% of their measured size. Differences between metals' self-diffusion were off by 0.50 eV, or 54% of their measured size. Most guests' measurements are of the triple product, which includes segregation, and were compared with the route's top over the guest in the perfect crystal. The median of three of our higher-energy boundaries stood for a polycrystal. Each was taken in its easiest direction, though a real polycrystal needs the harder ones too.", "clean_boundary": {"method": "r²SCAN", "crystal": "fcc", "sigma": 11, "disorientation_deg": 50.48, "energy_J_m2": 0.605, "excess_volume_A": 0.13, "work_of_separation_J_m2": 5.66, "roomiest_hole_radius_A": 2.08, "roomiest_hole_radius_in_the_bulk_A": 1.92, "repeat_in_coincidence_cells": 1, "found_by": "A search of 2,755 trials on interatomic potentials, ranked by the learned PET-MAD, varied the grains' slide, the boundary's number of atoms and its repeat, at the crystal's composition. r²SCAN relaxed the lowest candidates, and this is the lowest of those that ended soundly, or the simplest that ties with it."}, "in_the_perfect_crystal": [{"defect": "V on a site", "searched": {"PET-MAD": {"starts": 5, "forms": 1}, "r²SCAN": {"forms": 1}}, "forms": [{"form": "A", "V": {"neighbours_A": {"Ir": [2.68, 2.68, 2.68, 2.69, 2.69, 2.69, 2.69, 2.69, 2.69, 2.69, 2.69, 2.69]}, "next_atom_beyond_those_A": 3.84, "Voronoi_volume_A3": 13.7, "from_the_nearest_Ir_site_A": 0.0, "Bader_charge_e": 1.4, "moment_muB": 0.0}, "over_the_lowest_form_eV": {"r²SCAN": 0.0}}], "lowest_form_over_the_lowest_state_of_V_here_eV": {"r²SCAN": 0.0, "PBEsol": 0.0, "RPBE": 0.0}}, {"defect": "V in place of Ir, with one Ir vacancy", "searched": {"PET-MAD": {"starts": 20, "forms": 4, "paths": 10}, "r²SCAN": {"forms": 3, "paths": 2}}, "forms": [{"form": "A", "V": {"neighbours_A": {"Ir": [2.66, 2.66, 2.66, 2.66, 2.67, 2.69, 2.69, 2.71, 2.71, 2.71, 2.71, 2.76]}, "next_atom_beyond_those_A": 3.8, "Voronoi_volume_A3": 13.8, "from_the_nearest_Ir_site_A": 0.06, "Bader_charge_e": 1.4, "moment_muB": 0.0}, "emptiest_Ir_site_before_it_was_emptied": {"neighbours_A": {"Ir": [2.72, 2.72, 2.72, 2.72, 2.72, 2.72, 2.72, 2.72, 2.72, 2.72, 2.72, 2.72]}, "next_atom_beyond_those_A": 3.84, "Voronoi_volume_A3": 14.2}, "nearest_atom_to_that_site_now_A": 2.68, "V_to_that_A": 5.38, "over_the_lowest_form_eV": {"r²SCAN": 0.0}}, {"form": "B", "V": {"neighbours_A": {"Ir": [2.65, 2.65, 2.65, 2.65, 2.67, 2.67, 2.71, 2.71, 2.71, 2.71, 2.71]}, "next_atom_beyond_those_A": 3.77, "Voronoi_volume_A3": 14.7, "from_the_nearest_Ir_site_A": 0.04, "Bader_charge_e": 1.39, "moment_muB": 0.0}, "emptiest_Ir_site_before_it_was_emptied": {"neighbours_A": {"Ir": [2.72, 2.72, 2.72, 2.72, 2.72, 2.72, 2.72, 2.72, 2.72, 2.72, 2.72, 2.72]}, "next_atom_beyond_those_A": 3.84, "Voronoi_volume_A3": 14.2}, "nearest_atom_to_that_site_now_A": 2.66, "V_to_that_A": 2.67, "over_the_lowest_form_eV": {"r²SCAN": 0.31}}], "lowest_form_over_the_lowest_state_of_V_here_eV": {"r²SCAN": 1.62, "PBEsol": 1.86, "RPBE": 1.53}, "main_hops": [{"hop": 1, "between_forms": ["B", "B"], "atoms_that_move_A": [["V", 2.63]], "V_at_the_top": {"neighbours_A": {"Ir": [2.42, 2.42, 2.42, 2.42]}, "next_atom_beyond_those_A": 2.95, "Voronoi_volume_A3": 17.3, "Bader_charge_e": 1.37, "moment_muB": 1.08}, "top_over_its_two_ends_eV": {"r²SCAN": [1.92, 1.92]}, "top_over_the_lowest_form_eV": {"r²SCAN": 2.23}}, {"hop": 2, "between_forms": ["B", "B"], "atoms_that_move_A": [["Ir", 2.61]], "Ir_at_the_top": {"neighbours_A": {"V": [2.33], "Ir": [2.49, 2.5, 2.62, 2.75, 2.75]}, "next_atom_beyond_those_A": 3.11, "Voronoi_volume_A3": 17.6, "Bader_charge_e": -0.11, "moment_muB": -0.0}, "top_over_its_two_ends_eV": {"r²SCAN": [2.42, 2.42]}, "top_over_the_lowest_form_eV": {"r²SCAN": 2.74}}], "lowest_route_in_any_direction": {"hops_in_a_repeat": 4, "repeat_A": 2.72, "highest_hop": 2, "migration_barrier_eV": {"r²SCAN": 2.74, "PBEsol": 2.86, "RPBE": 2.57}}}, {"defect": "V as an interstitial, or on a site beside an interstitial Ir atom", "not_calculated": "The learned potential put this defect's forms, and any routes that it found, over 1 eV above another's."}], "at_the_boundary": [{"defect": "V on a site", "searched": {"PET-MAD": {"starts": 20, "forms": 4}, "r²SCAN": {"forms": 4}}, "forms": [{"form": "A", "V": {"height_A": 2.32, "neighbours_A": {"Ir": [2.61, 2.61, 2.62, 2.69, 2.69, 2.69, 2.69, 2.73, 2.73, 2.73, 2.74, 2.74]}, "next_atom_beyond_those_A": 3.8, "Voronoi_volume_A3": 13.7, "from_the_nearest_Ir_site_A": 0.03, "Bader_charge_e": 1.39, "moment_muB": 0.0}, "over_the_lowest_form_eV": {"r²SCAN": 0.0}}, {"form": "B", "V": {"height_A": 1.29, "neighbours_A": {"Ir": [2.51, 2.63, 2.63, 2.63, 2.63, 2.63, 2.7, 2.7, 2.75, 2.75, 2.8]}, "next_atom_beyond_those_A": 3.74, "Voronoi_volume_A3": 14.0, "from_the_nearest_Ir_site_A": 0.01, "Bader_charge_e": 1.39, "moment_muB": 0.0}, "over_the_lowest_form_eV": {"r²SCAN": 0.02}}], "lowest_form_over_the_lowest_state_of_V_here_eV": {"r²SCAN": 0.0, "PBEsol": 0.0, "RPBE": 0.0}}, {"defect": "V in place of Ir, with one Ir vacancy", "searched": {"PET-MAD": {"starts": 103, "forms": 85, "paths": 269}, "r²SCAN": {"forms": 22, "paths": 11, "further_tops_looked_at": 13}}, "forms": [{"form": "A", "V": {"height_A": 3.5, "neighbours_A": {"Ir": [2.62, 2.65, 2.66, 2.67, 2.68, 2.69, 2.7, 2.7, 2.71, 2.71, 2.72, 2.73]}, "next_atom_beyond_those_A": 3.81, "Voronoi_volume_A3": 13.7, "from_the_nearest_Ir_site_A": 0.07, "Bader_charge_e": 1.4, "moment_muB": 0.0}, "emptiest_Ir_site_before_it_was_emptied": {"height_A": 1.29, "neighbours_A": {"Ir": [2.58, 2.67, 2.67, 2.67, 2.67, 2.68, 2.72, 2.72, 2.76, 2.76, 2.8]}, "next_atom_beyond_those_A": 3.75, "Voronoi_volume_A3": 14.6}, "nearest_atom_to_that_site_now_A": 2.52, "V_to_that_A": 4.99, "over_the_lowest_form_eV": {"r²SCAN": 0.0}}, {"form": "B", "V": {"height_A": 3.52, "neighbours_A": {"Ir": [2.62, 2.63, 2.65, 2.68, 2.68, 2.69, 2.69, 2.71, 2.71, 2.71, 2.72, 2.75]}, "next_atom_beyond_those_A": 3.79, "Voronoi_volume_A3": 13.7, "from_the_nearest_Ir_site_A": 0.05, "Bader_charge_e": 1.4, "moment_muB": 0.0}, "emptiest_Ir_site_before_it_was_emptied": {"height_A": 1.29, "neighbours_A": {"Ir": [2.58, 2.67, 2.67, 2.67, 2.67, 2.68, 2.72, 2.72, 2.76, 2.76, 2.8]}, "next_atom_beyond_those_A": 3.75, "Voronoi_volume_A3": 14.6}, "nearest_atom_to_that_site_now_A": 2.49, "V_to_that_A": 5.36, "over_the_lowest_form_eV": {"r²SCAN": 0.01}}, {"form": "C", "V": {"height_A": 1.29, "neighbours_A": {"Ir": [2.5, 2.61, 2.61, 2.63, 2.64, 2.68, 2.69, 2.73, 2.75, 2.78, 2.8]}, "next_atom_beyond_those_A": 3.71, "Voronoi_volume_A3": 14.1, "from_the_nearest_Ir_site_A": 0.04, "Bader_charge_e": 1.4, "moment_muB": 0.0}, "emptiest_Ir_site_before_it_was_emptied": {"height_A": 1.29, "neighbours_A": {"Ir": [2.58, 2.67, 2.67, 2.67, 2.67, 2.68, 2.72, 2.72, 2.76, 2.76, 2.8]}, "next_atom_beyond_those_A": 3.75, "Voronoi_volume_A3": 14.6}, "nearest_atom_to_that_site_now_A": 2.49, "V_to_that_A": 5.4, "over_the_lowest_form_eV": {"r²SCAN": 0.01}}, {"form": "D", "V": {"height_A": 1.31, "neighbours_A": {"Ir": [2.5, 2.58, 2.59, 2.61, 2.62, 2.63, 2.72, 2.75, 2.78, 2.78]}, "next_atom_beyond_those_A": 3.67, "Voronoi_volume_A3": 15.1, "from_the_nearest_Ir_site_A": 0.04, "Bader_charge_e": 1.39, "moment_muB": 0.0}, "emptiest_Ir_site_before_it_was_emptied": {"height_A": 1.29, "neighbours_A": {"Ir": [2.58, 2.67, 2.67, 2.67, 2.67, 2.68, 2.72, 2.72, 2.76, 2.76, 2.8]}, "next_atom_beyond_those_A": 3.75, "Voronoi_volume_A3": 14.6}, "nearest_atom_to_that_site_now_A": 2.48, "V_to_that_A": 2.69, "over_the_lowest_form_eV": {"r²SCAN": 0.16}}, {"form": "E", "V": {"height_A": 0.0, "neighbours_A": {"Ir": [2.69, 2.7, 2.7, 2.7, 2.7, 2.72, 2.73, 2.73, 2.74, 2.76, 2.77, 2.78]}, "next_atom_beyond_those_A": 3.88, "Voronoi_volume_A3": 14.6, "from_the_nearest_Ir_site_A": 0.01, "Bader_charge_e": 1.38, "moment_muB": 0.0}, "emptiest_Ir_site_before_it_was_emptied": {"height_A": 1.29, "neighbours_A": {"Ir": [2.58, 2.67, 2.67, 2.67, 2.67, 2.68, 2.72, 2.72, 2.76, 2.76, 2.8]}, "next_atom_beyond_those_A": 3.75, "Voronoi_volume_A3": 14.6}, "nearest_atom_to_that_site_now_A": 2.49, "V_to_that_A": 4.74, "over_the_lowest_form_eV": {"r²SCAN": 0.32}}, {"form": "F", "V": {"height_A": 0.0, "neighbours_A": {"Ir": [2.67, 2.68, 2.68, 2.7, 2.71, 2.73, 2.73, 2.74, 2.78, 2.78, 2.78, 2.79]}, "next_atom_beyond_those_A": 3.86, "Voronoi_volume_A3": 14.6, "from_the_nearest_Ir_site_A": 0.05, "Bader_charge_e": 1.4, "moment_muB": 0.0}, "emptiest_Ir_site_before_it_was_emptied": {"height_A": 0.0, "neighbours_A": {"Ir": [2.72, 2.72, 2.74, 2.74, 2.74, 2.74, 2.76, 2.76, 2.76, 2.76, 2.8, 2.8]}, "next_atom_beyond_those_A": 3.9, "Voronoi_volume_A3": 15.0}, "nearest_atom_to_that_site_now_A": 2.7, "V_to_that_A": 5.39, "over_the_lowest_form_eV": {"r²SCAN": 0.41}}, {"form": "G", "V": {"height_A": 2.3, "neighbours_A": {"Ir": [2.59, 2.6, 2.61, 2.66, 2.69, 2.7, 2.71, 2.73, 2.74, 2.74, 2.75]}, "next_atom_beyond_those_A": 3.76, "Voronoi_volume_A3": 14.8, "from_the_nearest_Ir_site_A": 0.04, "Bader_charge_e": 1.39, "moment_muB": 0.0}, "emptiest_Ir_site_before_it_was_emptied": {"height_A": 0.0, "neighbours_A": {"Ir": [2.72, 2.72, 2.74, 2.74, 2.74, 2.74, 2.76, 2.76, 2.76, 2.76, 2.8, 2.8]}, "next_atom_beyond_those_A": 3.9, "Voronoi_volume_A3": 15.0}, "nearest_atom_to_that_site_now_A": 2.7, "V_to_that_A": 2.7, "over_the_lowest_form_eV": {"r²SCAN": 0.51}}, {"form": "H", "V": {"height_A": 0.04, "neighbours_A": {"Ir": [2.66, 2.68, 2.69, 2.7, 2.71, 2.71, 2.73, 2.73, 2.75, 2.76, 2.79]}, "next_atom_beyond_those_A": 3.78, "Voronoi_volume_A3": 15.4, "from_the_nearest_Ir_site_A": 0.05, "Bader_charge_e": 1.38, "moment_muB": 0.0}, "emptiest_Ir_site_before_it_was_emptied": {"height_A": 2.34, "neighbours_A": {"Ir": [2.67, 2.67, 2.68, 2.72, 2.72, 2.74, 2.74, 2.74, 2.74, 2.74, 2.75, 2.75]}, "next_atom_beyond_those_A": 3.82, "Voronoi_volume_A3": 14.3}, "nearest_atom_to_that_site_now_A": 2.58, "V_to_that_A": 2.7, "over_the_lowest_form_eV": {"r²SCAN": 0.69}}], "lowest_form_over_the_lowest_state_of_V_here_eV": {"r²SCAN": 1.43, "PBEsol": 1.65, "RPBE": 1.34}, "main_hops": [{"hop": 1, "between_forms": ["D", "D"], "atoms_that_move_A": [["V", 2.66]], "V_at_the_top": {"height_A": 1.0, "neighbours_A": {"Ir": [2.4, 2.45, 2.49, 2.57, 2.63, 2.68]}, "next_atom_beyond_those_A": 2.96, "Voronoi_volume_A3": 16.7, "Bader_charge_e": 1.4, "moment_muB": 0.0}, "top_over_its_two_ends_eV": {"r²SCAN": [0.87, 0.87]}, "top_over_the_lowest_form_eV": {"r²SCAN": 1.03}}, {"hop": 2, "between_forms": ["one that isn't listed", "one that isn't listed"], "atoms_that_move_A": [["Ir", 1.41]], "Ir_at_the_top": {"height_A": 1.04, "neighbours_A": {"Ir": [2.48, 2.54, 2.57, 2.6, 2.68, 2.75, 2.9, 3.05]}, "next_atom_beyond_those_A": 3.27, "Voronoi_volume_A3": 17.3, "Bader_charge_e": 0.05, "moment_muB": -0.0}, "top_over_the_lowest_form_eV": {"r²SCAN": 1.23}}, {"hop": 3, "between_forms": ["one that isn't listed", "one that isn't listed"], "atoms_that_move_A": [["Ir", 1.41]], "Ir_at_the_top": {"height_A": 1.04, "neighbours_A": {"Ir": [2.48, 2.53, 2.57, 2.6, 2.69, 2.76, 2.91, 3.06]}, "next_atom_beyond_those_A": 3.27, "Voronoi_volume_A3": 17.3, "Bader_charge_e": 0.05, "moment_muB": -0.0}, "top_over_the_lowest_form_eV": {"r²SCAN": 1.24}}, {"hop": 4, "between_forms": ["one that isn't listed", "one that isn't listed"], "atoms_that_move_A": [["Ir", 2.66]], "Ir_at_the_top": {"height_A": 1.05, "neighbours_A": {"Ir": [2.47, 2.52, 2.56, 2.6, 2.68, 2.89, 3.07], "V": [2.72]}, "next_atom_beyond_those_A": 3.22, "Voronoi_volume_A3": 17.1, "Bader_charge_e": -0.06, "moment_muB": 0.0}, "top_over_the_lowest_form_eV": {"r²SCAN": 1.27}}, {"hop": 5, "between_forms": ["D", "C"], "atoms_that_move_A": [["Ir", 2.69]], "Ir_at_the_top": {"height_A": 1.04, "neighbours_A": {"Ir": [2.48, 2.54, 2.57, 2.6, 2.69, 2.73, 2.93, 3.02]}, "next_atom_beyond_those_A": 3.3, "Voronoi_volume_A3": 17.3, "Bader_charge_e": 0.06, "moment_muB": -0.0}, "top_over_its_two_ends_eV": {"r²SCAN": [1.16, 1.31]}, "top_over_the_lowest_form_eV": {"r²SCAN": 1.32}}, {"hop": 6, "between_forms": ["G", "H"], "atoms_that_move_A": [["V", 2.66]], "V_at_the_top": {"height_A": 1.15, "neighbours_A": {"Ir": [2.39, 2.41, 2.47, 2.48]}, "next_atom_beyond_those_A": 2.83, "Voronoi_volume_A3": 18.0, "Bader_charge_e": 1.37, "moment_muB": 1.12}, "top_over_its_two_ends_eV": {"r²SCAN": [1.9, 1.72]}, "top_over_the_lowest_form_eV": {"r²SCAN": 2.41}}, {"hop": 7, "between_forms": ["E", "F"], "atoms_that_move_A": [["Ir", 2.73]], "Ir_at_the_top": {"height_A": 0.76, "neighbours_A": {"Ir": [2.41, 2.42, 2.47, 2.65, 2.79, 2.86, 2.87]}, "next_atom_beyond_those_A": 3.38, "Voronoi_volume_A3": 18.2, "Bader_charge_e": 0.07, "moment_muB": 0.0}, "top_over_its_two_ends_eV": {"r²SCAN": [2.26, 2.17]}, "top_over_the_lowest_form_eV": {"r²SCAN": 2.58}}], "lowest_route_along_[1-10]": {"hops_in_a_repeat": 11, "repeat_A": {"[1-10]": 2.72, "[33-2]": 0.0}, "highest_hop": 5, "migration_barrier_eV": {"r²SCAN": 1.32, "PBEsol": 1.35, "RPBE": 1.23}}, "lowest_route_along_[33-2]": {"hops_in_a_repeat": 14, "repeat_A": {"[1-10]": 1.36, "[33-2]": 4.51}, "highest_hop": 7, "migration_barrier_eV": {"r²SCAN": 2.58, "PBEsol": 2.7, "RPBE": 2.37}}}, {"defect": "V as an interstitial, or on a site beside an interstitial Ir atom", "not_calculated": "The learned potential put this defect's forms, and any routes that it found, over 1 eV above another's."}], "result": {"in the perfect crystal": {"carried_in_r²SCAN_by": "V in place of Ir, with one Ir vacancy", "activation_energy_eV": {"r²SCAN": 4.35, "PBEsol": 4.72, "RPBE": 4.1}}, "along [1-10]": {"carried_in_r²SCAN_by": "V in place of Ir, with one Ir vacancy", "activation_energy_eV": {"r²SCAN": 2.74, "PBEsol": 3.0, "RPBE": 2.57}}, "along [33-2]": {"carried_in_r²SCAN_by": "V in place of Ir, with one Ir vacancy", "activation_energy_eV": {"r²SCAN": 4.0, "PBEsol": 4.35, "RPBE": 3.71}}, "segregation_energy_eV_negative_if_bound": {"r²SCAN": 0.0, "PBEsol": -0.01, "RPBE": -0.01}, "easiest_top_over_the_lowest_state_in_the_perfect_crystal_eV": {"r²SCAN": 2.74, "PBEsol": 2.99, "RPBE": 2.56}, "easiest_direction_less_the_perfect_crystal_eV": {"r²SCAN": -1.61, "PBEsol": -1.72, "RPBE": -1.54}, "agreement": "The methods agree on the sign. In r²SCAN, PBEsol and RPBE the activation energy is lower along the boundary. They span 0.18 eV, or 10% of the largest.", "with_the_segregation_energy_counted": {"about": "That difference plus the segregation energy is the change in the activation energy of the flux of V, while it's dilute and in equilibrium with the perfect crystal. A strongly bound one soon fills its sites, and then gains less.", "easiest_direction_less_the_perfect_crystal_eV": {"r²SCAN": -1.61, "PBEsol": -1.73, "RPBE": -1.54}, "agreement": "The methods agree on the sign. In r²SCAN, PBEsol and RPBE that flux has a lower activation energy along the boundary. They span 0.19 eV, or 11% of the largest."}, "log10_rates": {"about": "The common logarithm of (kT/h) exp(−E/kT), per second, with that activation energy as E. The prefactor is assumed, and entropies and correlation are left out, so it may be off by a few powers of ten.", "at_100_C": {"easiest direction": {"r²SCAN": -24.1, "PBEsol": -27.6, "RPBE": -21.8, "spread": 5.8}, "perfect crystal": {"r²SCAN": -45.9, "PBEsol": -50.9, "RPBE": -42.5, "spread": 8.4}}, "at_400_C": {"easiest direction": {"r²SCAN": -7.4, "PBEsol": -9.3, "RPBE": -6.1, "spread": 3.2}, "perfect crystal": {"r²SCAN": -19.4, "PBEsol": -22.2, "RPBE": -17.5, "spread": 4.7}}}}, "structures": {"of": "V in place of Ir, with one Ir vacancy, at the boundary, relaxed in r²SCAN", "cell_A": [[9.5158, -4.5086, 0.0], [0.0, 9.0173, 0.0], [0.0, 0.0, 25.7641]], "boundary_at_z_A": 12.88, "symbols": "Ir Ir Ir Ir Ir Ir Ir Ir Ir Ir Ir Ir Ir Ir Ir Ir Ir Ir Ir Ir Ir Ir Ir Ir Ir Ir Ir Ir Ir Ir Ir Ir Ir Ir Ir Ir Ir Ir Ir Ir Ir Ir Ir Ir Ir Ir Ir Ir Ir Ir Ir Ir Ir Ir Ir Ir Ir Ir Ir Ir Ir Ir Ir Ir Ir Ir Ir Ir Ir Ir Ir Ir Ir Ir Ir Ir Ir Ir Ir Ir Ir Ir Ir Ir Ir Ir Ir Ir Ir Ir Ir Ir Ir Ir Ir Ir Ir Ir Ir Ir Ir Ir Ir Ir Ir Ir Ir Ir Ir Ir Ir Ir Ir Ir Ir Ir Ir Ir Ir Ir Ir Ir Ir Ir Ir Ir Ir Ir Ir Ir Ir Ir Ir Ir Ir Ir Ir Ir Ir Ir Ir Ir Ir Ir Ir Ir Ir Ir Ir Ir Ir Ir V", "lowest_form_A": [[0.68, 2.23, 0.0], [2.04, 0.2, 1.29], [2.04, 0.2, 24.47], [2.04, 6.74, 0.0], [3.4, 4.71, 1.29], [3.4, 4.71, 24.47], [3.4, 2.23, 0.0], [4.76, 0.2, 1.29], [4.76, 0.2, 24.47], [4.76, 6.74, 0.0], [6.12, 4.71, 1.29], [6.12, 4.71, 24.47], [6.12, 2.23, 0.0], [7.48, 0.2, 1.29], [7.48, 0.2, 24.47], [7.48, 6.74, 0.0], [8.84, 4.71, 1.29], [8.84, 4.71, 24.47], [8.84, 2.23, 0.0], [10.2, 0.2, 1.29], [10.2, 0.2, 24.47], [2.04, 2.67, 2.35], [0.68, 0.62, 3.56], [3.4, 3.08, 4.71], [2.04, 1.03, 5.88], [2.06, 3.49, 7.06], [0.69, 1.44, 8.2], [2.06, 1.87, 10.57], [2.05, 4.31, 11.65], [3.39, 2.31, 12.88], [2.04, 1.87, 15.2], [3.37, 3.9, 16.4], [0.68, 1.44, 17.56], [2.04, 3.49, 18.72], [2.04, 1.03, 19.89], [3.4, 3.07, 21.06], [0.68, 0.62, 22.2], [2.04, 2.67, 23.42], [3.4, 7.18, 2.35], [2.04, 5.13, 3.57], [4.76, 7.58, 4.7], [3.4, 5.53, 5.88], [3.4, 7.97, 7.02], [2.06, 5.92, 8.22], [4.76, 8.4, 9.33], [3.4, 6.33, 10.54], [3.4, 8.83, 11.6], [4.74, 6.76, 12.89], [3.4, 8.82, 14.16], [3.38, 6.32, 15.2], [4.75, 8.39, 16.43], [2.04, 5.95, 17.53], [3.4, 7.99, 18.74], [3.4, 5.53, 19.88], [4.76, 7.58, 21.06], [2.04, 5.13, 22.2], [3.4, 7.18, 23.42], [4.76, 2.67, 2.35], [3.4, 0.62, 3.57], [6.12, 3.07, 4.69], [4.75, 1.03, 5.88], [4.74, 3.49, 7.06], [3.4, 1.47, 8.22], [6.08, 3.89, 9.33], [4.74, 1.86, 10.54], [4.74, 4.3, 11.59], [6.12, 2.28, 12.88], [4.73, 4.3, 14.18], [4.73, 1.86, 15.21], [6.11, 3.89, 16.43], [3.39, 1.44, 17.56], [4.75, 3.48, 18.73], [4.76, 1.02, 19.89], [6.11, 3.07, 21.05], [3.4, 0.62, 22.2], [4.76, 2.67, 23.42], [6.12, 7.18, 2.35], [4.76, 5.13, 3.57], [7.48, 7.58, 4.71], [6.12, 5.53, 5.88], [6.12, 8.01, 7.02], [4.74, 5.92, 8.22], [7.46, 8.4, 9.34], [6.11, 6.34, 10.54], [6.12, 8.8, 11.6], [7.47, 6.79, 12.88], [6.12, 8.82, 14.18], [6.12, 6.35, 15.22], [7.48, 8.4, 16.43], [4.76, 5.94, 17.56], [6.12, 7.99, 18.74], [6.12, 5.53, 19.89], [7.49, 7.58, 21.05], [4.76, 5.13, 22.2], [6.12, 7.18, 23.41], [7.48, 2.67, 2.35], [6.12, 0.62, 3.56], [8.84, 3.07, 4.7], [7.48, 1.02, 5.88], [7.47, 3.48, 7.02], [6.11, 1.44, 8.2], [8.86, 3.89, 9.33], [7.47, 1.83, 10.54], [7.48, 4.29, 11.59], [8.85, 2.26, 12.89], [7.47, 4.31, 14.17], [7.48, 1.84, 15.21], [8.84, 3.89, 16.42], [6.11, 1.43, 17.56], [7.48, 3.48, 18.73], [7.48, 1.02, 19.89], [8.84, 3.07, 21.06], [6.12, 0.62, 22.2], [7.48, 2.67, 23.41], [8.84, 7.18, 2.35], [7.48, 5.13, 3.56], [10.19, 7.58, 4.69], [8.84, 5.54, 5.88], [8.85, 8.0, 7.04], [7.48, 5.94, 8.2], [10.24, 8.4, 9.35], [8.84, 6.34, 10.54], [8.85, 8.8, 11.61], [10.2, 6.81, 12.89], [8.86, 8.82, 14.18], [8.86, 6.37, 15.21], [10.22, 8.4, 16.4], [7.48, 5.94, 17.56], [8.84, 7.99, 18.73], [8.84, 5.53, 19.89], [10.2, 7.58, 21.06], [7.48, 5.13, 22.2], [8.84, 7.18, 23.42], [10.2, 2.67, 2.35], [8.83, 0.62, 3.56], [11.56, 3.07, 4.7], [10.2, 1.03, 5.88], [10.19, 3.5, 7.02], [8.84, 1.43, 8.2], [11.56, 3.89, 9.33], [10.21, 1.83, 10.56], [10.19, 4.29, 11.6], [11.56, 2.28, 12.87], [10.19, 4.32, 14.16], [10.21, 1.81, 15.2], [11.56, 3.9, 16.42], [8.84, 1.44, 17.56], [10.19, 3.48, 18.74], [10.2, 1.02, 19.88], [11.56, 3.07, 21.06], [8.84, 0.62, 22.2], [10.2, 2.67, 23.42], [3.38, 3.91, 9.38]], "top_of_the_easiest_route_A": [[0.68, 2.23, 0.0], [2.04, 0.2, 1.29], [2.04, 0.2, 24.47], [2.04, 6.74, 0.0], [3.4, 4.71, 1.29], [3.4, 4.71, 24.47], [3.4, 2.23, 0.0], [4.76, 0.2, 1.29], [4.76, 0.2, 24.47], [4.76, 6.74, 0.0], [6.12, 4.71, 1.29], [6.12, 4.71, 24.47], [6.12, 2.23, 0.0], [7.48, 0.2, 1.29], [7.48, 0.2, 24.47], [7.48, 6.74, 0.0], [8.84, 4.71, 1.29], [8.84, 4.71, 24.47], [8.84, 2.23, 0.0], [10.2, 0.2, 1.29], [10.2, 0.2, 24.47], [2.04, 2.68, 2.35], [0.68, 0.63, 3.56], [3.39, 3.09, 4.7], [2.04, 1.05, 5.87], [2.03, 3.51, 7.04], [0.68, 1.45, 8.2], [3.38, 3.94, 9.38], [2.05, 1.92, 10.57], [3.4, 2.26, 12.87], [2.07, 4.29, 14.07], [2.06, 1.81, 15.19], [3.43, 3.86, 16.4], [0.7, 1.4, 17.56], [2.06, 3.46, 18.73], [2.05, 1.0, 19.89], [3.41, 3.05, 21.06], [0.68, 0.61, 22.2], [2.04, 2.66, 23.42], [3.4, 7.18, 2.35], [2.03, 5.14, 3.56], [4.75, 7.59, 4.7], [3.39, 5.55, 5.88], [3.38, 8.01, 7.02], [2.02, 5.96, 8.21], [4.74, 8.48, 9.31], [3.37, 6.32, 10.55], [3.39, 8.84, 11.59], [4.78, 6.74, 12.85], [3.42, 8.75, 14.16], [3.42, 6.3, 15.19], [4.78, 8.36, 16.43], [2.06, 5.91, 17.56], [3.42, 7.96, 18.74], [3.41, 5.51, 19.89], [4.77, 7.56, 21.06], [2.05, 5.11, 22.2], [3.4, 7.17, 23.42], [4.76, 2.67, 2.35], [3.39, 0.63, 3.56], [6.11, 3.08, 4.7], [4.75, 1.05, 5.87], [4.76, 3.51, 7.01], [3.38, 1.49, 8.2], [6.09, 3.93, 9.32], [4.75, 1.93, 10.56], [6.1, 2.15, 12.94], [4.81, 4.26, 14.0], [4.76, 1.8, 15.21], [6.14, 3.86, 16.4], [3.41, 1.4, 17.56], [4.77, 3.46, 18.71], [4.77, 1.0, 19.89], [6.12, 3.06, 21.06], [3.4, 0.61, 22.2], [4.76, 2.66, 23.42], [6.12, 7.18, 2.35], [4.75, 5.14, 3.56], [7.47, 7.59, 4.7], [6.11, 5.55, 5.87], [6.11, 8.02, 7.02], [4.73, 5.99, 8.22], [7.46, 8.45, 9.35], [6.08, 6.46, 10.45], [6.07, 8.86, 11.59], [7.47, 6.74, 12.85], [6.14, 8.74, 14.17], [6.13, 6.3, 15.21], [7.5, 8.36, 16.43], [4.77, 5.91, 17.55], [6.13, 7.96, 18.74], [6.13, 5.51, 19.89], [7.49, 7.56, 21.06], [4.76, 5.12, 22.2], [6.12, 7.17, 23.42], [7.48, 2.68, 2.35], [6.11, 0.63, 3.56], [8.82, 3.09, 4.71], [7.47, 1.05, 5.87], [7.47, 3.51, 7.04], [6.11, 1.49, 8.2], [8.82, 3.94, 9.34], [7.44, 1.97, 10.61], [6.47, 4.44, 11.84], [8.87, 2.25, 12.89], [7.52, 4.24, 14.14], [7.5, 1.79, 15.22], [8.87, 3.85, 16.44], [6.13, 1.4, 17.57], [7.48, 3.46, 18.72], [7.49, 1.0, 19.89], [8.84, 3.05, 21.06], [6.12, 0.61, 22.2], [7.48, 2.66, 23.42], [8.84, 7.18, 2.35], [7.48, 5.14, 3.56], [10.2, 7.6, 4.72], [8.83, 5.55, 5.87], [8.81, 8.01, 7.01], [7.48, 5.98, 8.21], [10.2, 8.41, 9.36], [8.83, 6.34, 10.54], [8.85, 8.82, 11.6], [10.17, 6.77, 12.85], [8.86, 8.77, 14.16], [8.86, 6.31, 15.22], [10.22, 8.36, 16.42], [7.49, 5.91, 17.56], [8.85, 7.96, 18.73], [8.85, 5.51, 19.89], [10.21, 7.56, 21.06], [7.48, 5.12, 22.2], [8.84, 7.17, 23.42], [10.19, 2.68, 2.35], [8.83, 0.63, 3.56], [11.54, 3.09, 4.72], [10.18, 1.04, 5.88], [10.18, 3.51, 7.03], [8.82, 1.46, 8.21], [11.55, 3.9, 9.33], [10.17, 1.84, 10.58], [10.2, 4.32, 11.59], [11.57, 2.24, 12.87], [10.2, 4.26, 14.16], [10.22, 1.8, 15.22], [11.57, 3.85, 16.43], [8.85, 1.4, 17.57], [10.22, 3.45, 18.75], [10.21, 1.0, 19.89], [11.56, 3.05, 21.06], [8.84, 0.61, 22.2], [10.2, 2.66, 23.42], [2.05, 4.33, 11.57]]}, "run_times": ["search for forms and paths on the learned potential PET-MAD, 14 runs (107 to 154 atoms): 2 to 3,403 s each on 8 vCPUs (AMD EPYC, Intel Xeon).", "search for forms and paths on the learned potential PET-MAD, 2 runs (153 to 155 atoms): 1,381 to 1,690 s each on 16 vCPUs (AMD EPYC, Intel Xeon).", "force constants on the learned potential PET-MAD, from which DFT's optimiser starts, 21 runs (153 to 154 atoms): 46 to 205 s each on 8 vCPUs (AMD EPYC, Intel Xeon).", "r²SCAN relaxations of forms, paths and saddles in the DFT code, 23 runs (153 to 154 atoms): 24 to 156 s each on one H100.", "r²SCAN single point, with a search for lower electronic states, in the DFT code, 22 runs (107 to 154 atoms): 31 to 74 s each on one H100.", "PBEsol stresses of the perfect crystal, for its lattice, in the DFT code (1 atoms): 5 s on 16 vCPUs (AMD EPYC).", "PBEsol single point, with a search for lower electronic states, in the DFT code, 10 runs (107 to 154 atoms): 20 to 29 s each on one H100.", "RPBE stresses of the perfect crystal, for its lattice, in the DFT code (1 atoms): 5 s on 16 vCPUs (AMD EPYC).", "RPBE single point, with a search for lower electronic states, in the DFT code, 10 runs (107 to 154 atoms): 21 to 43 s each on one H100.", "r²SCAN single point, with a search for lower electronic states, in the DFT code, 2 runs (108 to 154 atoms): 49 to 67 s each on one H200.", "PBEsol single point, with a search for lower electronic states, in the DFT code (154 atoms): 477 s on 16 vCPUs (AMD EPYC).", "RPBE single point, with a search for lower electronic states, in the DFT code (154 atoms): 971 s on 16 vCPUs (AMD EPYC 9755).", "r²SCAN relaxations of forms, paths and saddles in the DFT code, 6 runs (107 to 108 atoms): 534 to 1,975 s each on 16 vCPUs (AMD EPYC 9755, Intel Xeon 6975P-C).", "PBEsol single point, with a search for lower electronic states, in the DFT code (108 atoms): 206 s on 8 vCPUs (AMD EPYC).", "RPBE single point, with a search for lower electronic states, in the DFT code (108 atoms): 249 s on 8 vCPUs (AMD EPYC)."]}